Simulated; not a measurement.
{"formula": "Ti2Cr2AlC3", "space_group": "P6_3/mmc", "property": "relaxed structure and formation energy", "method": {"name": "r²SCAN", "program": "dft", "known_error": "On magnetic metals in our tests, it missed measured formation enthalpies by 0.08 eV per atom and volumes by 2% on average. Its competing phases and elements may have used any of our builds. Put on one zero, their energies agreed within 0.13 meV per atom in nine of ten, but about one magnetic run in fifty ended in another state."}, "notes": ["A learned potential took the relaxation's first steps, and DFT finished it. No distortion of lower symmetry was looked for, except any that an order of spins or orbitals brings, so the crystal may be unstable against one.", "The hull is built from a list of measured and predicted phases of these elements, in the same method. Most of those were relaxed by a learned potential and then loosely by DFT, which in a few left the potential's cell as it was.", "In our tests the cohesive energies of 22 transition metals missed by 0.4 eV per atom on average, and a compound carries its elements' errors in proportion.", "The states at the Fermi level are averaged over about 0.1 eV.", "A label such as C1 counts that element's sites, in the structure's order.", "Our list of phases has no other structure of this formula, so none was compared.", "r²SCAN puts the magnetic metals Cr, Fe and Co too low in energy beside many of their compounds, so one that has been made can seem unstable, most of all where that element is among its competing phases. In our tests, the formation energies of CoSb, Co₂P, Zr₂Co, HfCo₂, FeGe, FeSi and Cr₃Si lay about 0.1 to 0.2 eV per atom above measured ones, but those of Pt's alloys with Cr or Fe (CrPt₃, FePt, FePt₃ and Fe₃Pt) lay about as far below.", "r²SCAN can give a metal moments that are too large, or that the real one lacks, and can choose the wrong order."], "caution": "Some of these results are doubtful; see the notes after them.", "structure": {"cell": {"a": 2.987, "c": 22.782}, "sites": [["Ti", "4f", "1/3", "2/3", 0.0544], ["Cr", "4e", 0, 0, 0.1567], ["Al", "2c", "1/3", "2/3", 0.25], ["C", "2a", 0, 0, 0], ["C", "4f", "1/3", "2/3", 0.6135]], "relaxed_in": "r²SCAN", "before_relaxation": {"source": "a calculated one, made by putting other elements into a structure from the Materials Project or the Crystallography Open Database and relaxing it with the learned potential PET-OMat", "space_group": "P6_3/mmc", "cell": {"a": 2.971, "c": 22.643}, "sites": [["Ti", "4f", "1/3", "2/3", 0.0554], ["Cr", "4e", 0, 0, 0.1577], ["Al", "2c", "1/3", "2/3", 0.25], ["C", "2a", 0, 0, 0], ["C", "4f", "1/3", "2/3", 0.6149]]}}, "values": {"formation_energy_eV_per_atom": -0.571, "energy_above_hull_meV_per_atom": 0, "cohesive_energy_eV_per_atom": 5.92, "band_gap_eV": 0.0, "states_at_fermi_level_per_eV_per_atom": 0.2, "unenhanced_sommerfeld_coefficient_mJ_per_K2_per_mol_of_atoms": 0.48, "density_g_per_cm3": 4.96, "volume_Å3_per_atom": 11.0, "magnetic_order": "antiferromagnetic", "kind_of_order_is_decided_in_this_method": true, "net_moment_μB_per_formula_unit": 0.0, "dimensions_of_bonding": 3, "is_polar": false, "nearest_neighbours_Å": {"Cr–C": 1.99, "Ti–C": 2.12, "Cr–Al": 2.74}, "neighbours": {"Ti": "6 C (3 at 2.12 and 3 at 2.19 Å), 3 Cr at 2.90 Å and 9 Ti (6 at 2.99 and 3 at 3.02 Å) [TiC₆ octahedron, angles 86 to 92°]", "Cr": "3 C at 1.99 Å, 3 Al at 2.74 Å, 3 Ti at 2.90 Å and 6 Cr at 2.99 Å", "Al": "6 Cr at 2.74 Å and 6 Al at 2.99 Å [anticuboctahedron]", "C1": "6 Ti at 2.12 Å", "C2": "3 Cr at 1.99 Å and 3 Ti at 2.19 Å"}, "lowest_mixture_of_other_formulas": [{"formula": "TiCr2AlC2", "space_group": "P6_3/mmc", "share_of_atoms": 0.75, "formation_energy_eV_per_atom": -0.43, "structure_is_from": "our own calculations"}, {"formula": "TiC", "space_group": "Fm-3m", "share_of_atoms": 0.25, "formation_energy_eV_per_atom": -0.98, "structure_is_from": "the Materials Project"}], "energy_above_that_mixture_meV_per_atom": -4}, "notes_on_the_results": {"notes": ["Through its 6 C, Ti shares edges with 9 Ti and 3 Cr, and corners with 3 Ti (Ti–C–Ti 180°) and 3 Cr. Through its 3 C, Cr shares edges with 3 Ti, and corners with 3 Ti and 6 Cr (Cr–C–Cr 98°). That count leaves out Al.", "The formation energy is relative to ω-Ti (lower in r²SCAN than its usual form), antiferromagnetic bcc Cr, fcc Al and graphite.", "The relaxed crystal is itself among the listed phases, one from our own calculations.", "A non-collinear magnetic order, of which none was calculated, is likely to be lower.", "In its magnetic order, a distortion shifts atoms by up to 0.04 Å, which is averaged out in the structure that is given.", "It has no gap, as the valence and conduction bands overlap, by at least 0.54 eV."]}, "run_times": {"relaxation_and_ground_state": ["The learned potential PET-OMat, first guess at the structure, which DFT may not use (16 atoms): 13 s on 4 vCPUs (AMD EPYC).", "r²SCAN single point, 8 runs (16 atoms): from 10 s (64 k-points, spin-polarised) to 34 s (294 k-points, spin-polarised, light settings) on 4 vCPUs (AMD EPYC), summing to 3.2 min.", "r²SCAN single point, 18 runs (spin-polarised): from 10 s (16 atoms, 392 k-points, light settings) to 2.3 min (64 atoms, 96 k-points, light settings) on 16 vCPUs (AMD EPYC), summing to 13 min.", "r²SCAN relaxation, 6 runs (spin-polarised): from 21 s (16 atoms, 338 k-points, 7 steps) to 1.9 min (64 atoms, 60 k-points, 6 steps) on 16 vCPUs (AMD EPYC), summing to 5.7 min.", "r²SCAN single point with band energies, 3 runs (64 atoms, 144 k-points, spin-polarised): from 2.8 min (bands at 25 k-points) to 5.2 min (bands at 92 k-points) on 16 vCPUs (AMD EPYC), summing to 12 min.", "Together these used 8.5 vCPU-hours."]}}